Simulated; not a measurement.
{"formula": "CoVS2", "space_group": "Pnma", "property": "band gap", "method": {"name": "HSE06, without phonons or spin–orbit coupling", "program": "dft", "known_error": "In our tests HSE06 and r²SCAN disagreed on which magnets are half-metals, as on Co₂MnSi and Co₂FeSi, and we have no test of one spin's gap against measurement."}, "notes": ["HSE06 exaggerates a metal's splitting of the spins, and can make a half-metal of one that really has no such gap, or no moments.", "The calculation keeps the crystal's symmetry, so it could miss a gap that needs orbitals or charges to order, or atoms to pair.", "The remaining notes are on the crystal's structure and ground state.", "Without a U, r²SCAN can turn an insulating sulfide or selenide with moments into a metal, as r²SCAN did GaV₄S₈ in our tests, though most such metals had no gap in HSE06 either.", "r²SCAN can give a metal moments that are too large, or that the real one lacks, and can choose the wrong order.", "r²SCAN puts the magnetic metals Cr, Fe and Co too low in energy beside many of their compounds, so this crystal's energy above the hull may be too high."], "structure": {"cell": {"a": 5.848, "b": 3.311, "c": 12.701}, "sites": [["Co", "4c", 0.1207, 0.25, 0.1413], ["V", "4c", 0.2482, 0.25, 0.9347], ["S", "4c", 0.1674, 0.25, 0.5745], ["S", "4c", 0.2701, 0.25, 0.3064]], "relaxed_in": "r²SCAN", "starting_structure": "a calculated one from the Alexandria database"}, "values": {"band_gap_eV": 0.0, "gap_of_one_spin_eV": 0.93}, "ground_state": {"method": "r²SCAN", "program": "dft", "energy_above_hull_meV_per_atom": 172, "band_gap_eV": 0.0, "magnetic_order": "ferrimagnetic"}, "notes_on_the_results": {"notes": ["It is a half-metal in HSE06: the minority spin has a gap of 0.93 eV, with the Fermi level about 0.3 eV above the gap's lower edge.", "In r²SCAN it isn't a half-metal."]}, "run_times": {"this_property": ["HSE06 single point with band energies, 2 runs (16 atoms, 64 k-points, bands at 7 k-points, spin-polarised): 59 s to 2.7 min each on 16 vCPUs.", "PBEsol+U single point, 4 runs (16 atoms, 18 k-points, spin-polarised): 10 to 27 s each on 4 vCPUs (Intel Xeon), summing to 62 s.", "PBEsol+U search for the lowest filling of the orbitals (16 atoms, 18 k-points, spin-polarised, light settings): 51 s on 4 vCPUs (Intel Xeon).", "Together these used 67 vCPU-minutes."]}}